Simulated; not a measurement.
{"material": "amorphous AlN on monolayer MoS₂", "family": "amorphous insulators on monolayer channels", "design": {"channel": "MoS2", "host": "Al", "guest": null, "share": 0.3, "nitrogen": 1}, "what": "one periodic stack of amorphous AlN and monolayer MoS₂, with two interfaces", "formula": "Al79Mo12H8N81OS24", "method": "A stack is periodic, with one perfect trigonal prismatic sheet of 12 formula units between the two faces of a film of the insulator. The film was melted and quenched alone by the learned potential PET-MAD, with every mass set to 25 u, and four hydrogens on each face, which extra anions balance (two H₂O in an oxide). Restraints kept it within 21 Å, the anions apart, and each hydrogen on an anion near its face. That potential, with D3's dispersion, laid the sheet on the film and set the stack's height. Then r²SCAN+rVV10 relaxed its atoms for up to about eight steps at Γ, and r²SCAN at one other k-point lined up the sheet and the film's middle by the potentials at their atoms. The insulator's edges are medians over 6 cells of the glass alone, which PET-MAD quenched and r²SCAN relaxed. They are from PBE0 with 1/ε∞ of exact exchange, in one snapshot of PET-MAD's zero-point and 300 K vibrations. The sheet is cut from the 2H crystal, as r²SCAN+rVV10 relaxes that. Its edges are the free sheet's in HSE06, each moved as spin–orbit coupling moves r²SCAN's. The code is our DFT code, but for the crystal, the spin–orbit shifts and the glass's ε∞, which are VASP's.", "check_against_measurements": {"summary": "This method failed its check, against 20 barriers for holes by photoemission on MoS₂ and WS₂ of one or more layers. A change of insulator was 1.31 eV off (root mean square), where 0.5 was allowed and predicting no change gives 1.28. The values were 1.0 eV off, and the worst, one each of TiO₂ and ZnO, 2.5 eV. Three changes of channel on silica were 0.95 eV off, against 0.57. Six conduction edges by internal photoemission were from 0.4 eV too low to 1.4 eV too high. These figures are from before hydrogen was tethered to the anions in the melt. The channel's gap, which the barrier for electrons subtracts, is unchecked, as are the density, the permittivity and the bonds.", "properties": {}}, "caveats": ["The barriers rest on the dipoles of the film's faces, which the potential and the assumed amount of hydrogen set, and the standard errors leave that out. The potential feels no long-range field, and nothing keeps a film unpolarised. So a stack's barriers are for the film's middle, between faces whose own can differ by 2 eV. An insulator that is grown on a sheet may meet it quite differently, and its screening of the sheet's gap isn't included.", "A stack has a gap if r²SCAN gives it over 0.3 eV at its one k-point. The others are averaged in, and the mean is unsound if they are the majority.", "By our own rule, a cell is partly crystallised if its cations' strongest Bragg peak is over half a perfect crystal's. Glassy ones have 0.15 to 0.4 of it, and some lie between.", "The hybrid's gaps of these glasses can miss those of real films by about 2 eV either way. Silica's is 9.9 eV against a measured 8.9 (Afanas'ev and Stesmans, 2000).", "The quick quench leaves defects in some films, such as molecules of water, or silicon with under four anions."], "this_stack": {"electron_barrier_ev": 1.467, "hole_barrier_ev": 0.084, "r2scan_gap_at_one_k_point_ev": 0.423}, "mean_of_all_stacks": {"electron_barrier_ev": 1.31, "hole_barrier_ev": 0.24, "percent_with_a_gap": 68.75}, "partly_crystallised": false, "strongest_bragg_peak_of_the_cations": 0.147, "closest_pair_across_without_hydrogen": {"atoms": "S–N", "angstrom": 2.92}, "hydrogens_on_no_anion": 0, "quench_ps": 14.1, "structure_from_learned_potential": {"lattice_angstrom": [[11.0, 0.0, 0.0], [-5.5, 9.526, 0.0], [0.0, 0.0, 26.249]], "sites_fractional": [["Mo", 0.1841, 0.6687, 0.0469], ["S", 0.8487, 0.3348, 0.989], ["S", 0.8538, 0.3379, 0.1075], ["Mo", 0.3518, 0.0031, 0.0482], ["S", 0.0171, 0.6697, 0.9886], ["S", 0.0183, 0.668, 0.1076], ["Mo", 0.184, 0.1689, 0.0476], ["S", 0.8473, 0.8349, 0.9919], ["S", 0.8505, 0.8361, 0.1091], ["Mo", 0.3516, 0.5018, 0.0469], ["S", 0.016, 0.166, 0.9882], ["S", 0.0195, 0.1715, 0.107], ["Mo", 0.5185, 0.8352, 0.0478], ["S", 0.1845, 0.5018, 0.9871], ["S", 0.1836, 0.4983, 0.1043], ["Mo", 0.5179, 0.3358, 0.0479], ["S", 0.1824, 0.9989, 0.9901], ["S", 0.1849, 0.0045, 0.1075], ["Mo", 0.6826, 0.6675, 0.0495], ["S", 0.3497, 0.3346, 0.9884], ["S", 0.3508, 0.3363, 0.1068], ["Mo", 0.8507, 0.0031, 0.0494], ["S", 0.5202, 0.6685, 0.9885], ["S", 0.5148, 0.6675, 0.1078], ["Mo", 0.686, 0.1691, 0.0495], ["S", 0.3517, 0.8371, 0.9881], ["S", 0.3517, 0.8364, 0.106], ["Mo", 0.8511, 0.5028, 0.0481], ["S", 0.5224, 0.1695, 0.9907], ["S", 0.5179, 0.1702, 0.1081], ["Mo", 0.0168, 0.8347, 0.0493], ["S", 0.6843, 0.5035, 0.9891], ["S", 0.6839, 0.5012, 0.108], ["Mo", 0.0165, 0.334, 0.0466], ["S", 0.6852, 0.0034, 0.9896], ["S", 0.6842, 0.0018, 0.1086], ["N", 0.4512, 0.7394, 0.5759], ["Al", 0.8717, 0.4479, 0.5265], ["O", 0.1654, 0.7079, 0.6305], ["Al", 0.0852, 0.9244, 0.7269], ["Al", 0.122, 0.1044, 0.3644], ["N", 0.1032, 0.7618, 0.7245], ["N", 0.06, 0.1507, 0.5967], ["Al", 0.7954, 0.1698, 0.8299], ["Al", 0.7214, 0.1346, 0.3711], ["Al", 0.126, 0.8304, 0.3745], ["N", 0.2921, 0.3784, 0.2312], ["N", 0.3503, 0.1771, 0.6283], ["Al", 0.7343, 0.4252, 0.8244], ["N", 0.8063, 0.1698, 0.4369], ["N", 0.0244, 0.8828, 0.6004], ["N", 0.3809, 0.702, 0.3845], ["N", 0.2341, 0.8105, 0.3167], ["Al", 0.7236, 0.0132, 0.4807], ["Al", 0.2802, 0.2317, 0.4853], ["Al", 0.6956, 0.9845, 0.6345], ["N", 0.8367, 0.1223, 0.671], ["Al", 0.8797, 0.3627, 0.2677], ["N", 0.2129, 0.6356, 0.2038], ["N", 0.6036, 0.1617, 0.7117], ["Al", 0.3008, 0.5481, 0.2406], ["Al", 0.0046, 0.2359, 0.4347], ["Al", 0.7283, 0.3596, 0.3484], ["N", 0.8551, 0.9644, 0.5125], ["N", 0.2891, 0.9656, 0.8338], ["Al", 0.4717, 0.1202, 0.8485], ["N", 0.2988, 0.9492, 0.412], ["N", 0.8925, 0.1909, 0.7688], ["Al", 0.2132, 0.5788, 0.4223], ["N", 0.4454, 0.5662, 0.7597], ["N", 0.1672, 0.2847, 0.7103], ["Al", 0.5263, 0.1619, 0.6444], ["Al", 0.0612, 0.2956, 0.5536], ["Al", 0.9141, 0.9678, 0.5762], ["N", 0.5673, 0.9625, 0.3488], ["N", 0.3767, 0.8389, 0.7463], ["N", 0.3737, 0.1612, 0.3078], ["Al", 0.6246, 0.8955, 0.8295], ["N", 0.813, 0.0098, 0.8577], ["N", 0.305, 0.5984, 0.4807], ["Al", 0.2032, 0.0557, 0.8036], ["N", 0.9771, 0.0554, 0.4103], ["N", 0.7138, 0.5879, 0.837], ["N", 0.141, 0.1705, 0.8351], ["Al", 0.5922, 0.4713, 0.4874], ["N", 0.4631, 0.0174, 0.2472], ["Al", 0.4755, 0.3441, 0.5878], ["Al", 0.0467, 0.5132, 0.6175], ["N", 0.6413, 0.3253, 0.6035], ["Al", 0.3081, 0.2717, 0.8755], ["Al", 0.1081, 0.2365, 0.2406], ["Al", 0.5104, 0.4463, 0.7897], ["N", 0.6374, 0.6419, 0.5199], ["N", 0.7893, 0.6191, 0.6722], ["N", 0.7585, 0.4369, 0.473], ["Al", 0.3771, 0.8638, 0.3692], ["Al", 0.4893, 0.6481, 0.4726], ["Al", 0.9709, 0.9845, 0.8482], ["N", 0.9584, 0.9683, 0.6963], ["N", 0.8679, 0.2997, 0.3376], ["N", 0.8062, 0.7222, 0.2595], ["Al", 0.6805, 0.2339, 0.4566], ["Al", 0.6918, 0.1925, 0.5665], ["N", 0.5115, 0.5164, 0.4323], ["N", 0.5973, 0.0745, 0.5097], ["N", 0.496, 0.5234, 0.6212], ["N", 0.0647, 0.6359, 0.3986], ["Al", 0.5823, 0.8215, 0.3856], ["N", 0.7615, 0.5364, 0.3596], ["N", 0.138, 0.8803, 0.2325], ["Al", 0.128, 0.7124, 0.2456], ["Al", 0.6105, 0.5711, 0.37], ["Al", 0.0859, 0.2664, 0.7829], ["N", 0.1861, 0.0423, 0.5109], ["Al", 0.0977, 0.6039, 0.3304], ["Al", 0.8742, 0.5942, 0.42], ["N", 0.887, 0.7643, 0.4378], ["N", 0.5996, 0.2179, 0.3917], ["N", 0.5702, 0.0355, 0.6111], ["N", 0.881, 0.5308, 0.7801], ["Al", 0.0937, 0.7668, 0.5811], ["N", 0.0053, 0.0458, 0.2271], ["Al", 0.6732, 0.7701, 0.2768], ["Al", 0.5385, 0.9057, 0.2768], ["Al", 0.0216, 0.1526, 0.6648], ["Al", 0.3357, 0.3961, 0.3988], ["Al", 0.3731, 0.6012, 0.3281], ["Al", 0.0248, 0.0401, 0.478], ["Al", 0.4934, 0.2185, 0.7461], ["Al", 0.3562, 0.5655, 0.8243], ["N", 0.1781, 0.4826, 0.5844], ["N", 0.9527, 0.2698, 0.2338], ["N", 0.5485, 0.2904, 0.8097], ["N", 0.6991, 0.3578, 0.2751], ["N", 0.855, 0.3542, 0.8545], ["Al", 0.1502, 0.8405, 0.8778], ["Al", 0.246, 0.7457, 0.6912], ["N", 0.1657, 0.4654, 0.7944], ["Al", 0.4053, 0.148, 0.3839], ["Al", 0.5793, 0.6113, 0.8699], ["N", 0.7448, 0.8516, 0.6156], ["Al", 0.8189, 0.2586, 0.706], ["N", 0.1884, 0.5163, 0.3037], ["Al", 0.8584, 0.0768, 0.2296], ["Al", 0.257, 0.9363, 0.483], ["Al", 0.3507, 0.5749, 0.621], ["Al", 0.4723, 0.735, 0.7343], ["N", 0.3977, 0.1835, 0.8994], ["N", 0.4657, 0.7038, 0.2705], ["Al", 0.4647, 0.9169, 0.5563], ["N", 0.8845, 0.2992, 0.5531], ["N", 0.4125, 0.4466, 0.8533], ["Al", 0.2248, 0.8108, 0.787], ["N", 0.628, 0.834, 0.4531], ["Al", 0.7655, 0.7883, 0.4803], ["Al", 0.5317, 0.2024, 0.2695], ["Al", 0.8017, 0.4856, 0.6266], ["N", 0.6468, 0.8956, 0.751], ["Al", 0.3296, 0.319, 0.2933], ["N", 0.1479, 0.3931, 0.4001], ["Al", 0.2838, 0.9762, 0.2786], ["Al", 0.8802, 0.8672, 0.3807], ["Al", 0.8302, 0.0147, 0.731], ["Al", 0.2629, 0.4763, 0.7289], ["N", 0.1044, 0.6878, 0.8396], ["Al", 0.3076, 0.2351, 0.6934], ["Al", 0.5901, 0.5239, 0.6795], ["N", 0.432, 0.4683, 0.3367], ["N", 0.9444, 0.5791, 0.5759], ["Al", 0.9268, 0.5926, 0.7158], ["N", 0.0409, 0.9143, 0.3381], ["Al", 0.2771, 0.6506, 0.54], ["N", 0.3198, 0.6245, 0.6846], ["Al", 0.5976, 0.6949, 0.5799], ["Al", 0.1821, 0.072, 0.5857], ["N", 0.4435, 0.3273, 0.5205], ["Al", 0.8736, 0.8122, 0.6515], ["Al", 0.0701, 0.3419, 0.334], ["Al", 0.9153, 0.708, 0.8216], ["N", 0.2904, 0.2111, 0.4113], ["N", 0.2787, 0.0912, 0.7386], ["Al", 0.5512, 0.002, 0.7541], ["N", 0.0103, 0.8988, 0.793], ["Al", 0.8068, 0.5721, 0.286], ["N", 0.9733, 0.5675, 0.2757], ["N", 0.107, 0.2392, 0.4928], ["N", 0.6924, 0.7653, 0.3521], ["N", 0.4906, 0.3692, 0.7181], ["N", 0.5075, 0.7256, 0.8551], ["Al", 0.9784, 0.8894, 0.2614], ["N", 0.5964, 0.0555, 0.8245], ["N", 0.705, 0.9426, 0.2547], ["N", 0.9135, 0.4422, 0.6733], ["N", 0.1391, 0.2262, 0.3141], ["Al", 0.0178, 0.5044, 0.8167], ["N", 0.2605, 0.8242, 0.5364], ["N", 0.9856, 0.8458, 0.8872], ["H", 0.1427, 0.9189, 0.197], ["H", 0.1299, 0.5562, 0.1849], ["H", 0.2755, 0.7009, 0.1758], ["H", 0.4631, 0.005, 0.2087], ["H", 0.3384, 0.1058, 0.9243], ["H", 0.8632, 0.3584, 0.8934], ["H", 0.7946, 0.9995, 0.8964], ["H", 0.9386, 0.8117, 0.9216]]}, "structure_after_r2scan": {"lattice_angstrom": [[11.0, 0.0, 0.0], [-5.5, 9.526, 0.0], [0.0, 0.0, 26.249]], "sites_fractional": [["Mo", 0.2075, 0.6728, 0.0509], ["S", 0.8722, 0.3384, 0.9925], ["S", 0.8763, 0.3411, 0.1118], ["Mo", 0.375, 0.007, 0.0521], ["S", 0.0404, 0.675, 0.9924], ["S", 0.0399, 0.6713, 0.1113], ["Mo", 0.2068, 0.1739, 0.0522], ["S", 0.8699, 0.839, 0.9964], ["S", 0.8739, 0.8401, 0.1148], ["Mo", 0.3743, 0.505, 0.0513], ["S", 0.039, 0.1699, 0.9922], ["S", 0.0424, 0.1754, 0.1129], ["Mo", 0.5419, 0.8389, 0.0521], ["S", 0.2072, 0.5055, 0.9911], ["S", 0.207, 0.5023, 0.109], ["Mo", 0.5396, 0.3386, 0.0519], ["S", 0.2041, 0.0027, 0.994], ["S", 0.2081, 0.0087, 0.1119], ["Mo", 0.7062, 0.6714, 0.0542], ["S", 0.3727, 0.3391, 0.9921], ["S", 0.3738, 0.3401, 0.1119], ["Mo", 0.8749, 0.0075, 0.0542], ["S", 0.5437, 0.6722, 0.9926], ["S", 0.5381, 0.6711, 0.1126], ["Mo", 0.7086, 0.1734, 0.0532], ["S", 0.3757, 0.8408, 0.992], ["S", 0.3753, 0.8403, 0.1105], ["Mo", 0.8732, 0.5058, 0.0517], ["S", 0.5438, 0.1731, 0.9934], ["S", 0.5406, 0.1736, 0.1124], ["Mo", 0.0387, 0.839, 0.0537], ["S", 0.706, 0.5069, 0.9928], ["S", 0.7068, 0.5034, 0.1126], ["Mo", 0.0397, 0.3378, 0.0509], ["S", 0.7092, 0.0071, 0.9937], ["S", 0.7072, 0.0063, 0.1134], ["N", 0.4453, 0.7387, 0.5759], ["Al", 0.8657, 0.446, 0.5257], ["O", 0.1605, 0.7095, 0.6301], ["Al", 0.0797, 0.9227, 0.7266], ["Al", 0.1139, 0.103, 0.3634], ["N", 0.0995, 0.7616, 0.7246], ["N", 0.0541, 0.1486, 0.5962], ["Al", 0.7926, 0.1695, 0.8295], ["Al", 0.7166, 0.1339, 0.3698], ["Al", 0.1217, 0.8304, 0.372], ["N", 0.2823, 0.3757, 0.2289], ["N", 0.3447, 0.1752, 0.6274], ["Al", 0.7301, 0.4252, 0.8244], ["N", 0.8008, 0.17, 0.4358], ["N", 0.0185, 0.8816, 0.5996], ["N", 0.3757, 0.7013, 0.383], ["N", 0.2279, 0.8098, 0.3147], ["Al", 0.7177, 0.0122, 0.479], ["Al", 0.2739, 0.2296, 0.4839], ["Al", 0.6907, 0.9831, 0.6339], ["N", 0.8319, 0.1207, 0.6708], ["Al", 0.875, 0.3606, 0.2659], ["N", 0.2057, 0.6365, 0.2047], ["N", 0.5994, 0.1611, 0.7114], ["Al", 0.2923, 0.5462, 0.2402], ["Al", 0.9995, 0.2351, 0.4344], ["Al", 0.7246, 0.359, 0.3468], ["N", 0.8479, 0.9627, 0.5118], ["N", 0.2874, 0.967, 0.8332], ["Al", 0.4702, 0.1203, 0.8486], ["N", 0.2939, 0.9484, 0.4101], ["N", 0.8889, 0.1907, 0.7683], ["Al", 0.2097, 0.5789, 0.4212], ["N", 0.4409, 0.5656, 0.7593], ["N", 0.1628, 0.2838, 0.7102], ["Al", 0.521, 0.1604, 0.6436], ["Al", 0.0548, 0.2938, 0.5528], ["Al", 0.908, 0.9655, 0.5753], ["N", 0.5629, 0.9616, 0.3467], ["N", 0.3728, 0.8386, 0.7456], ["N", 0.3692, 0.1608, 0.3062], ["Al", 0.6222, 0.8952, 0.8292], ["N", 0.8122, 0.0115, 0.8576], ["N", 0.3001, 0.5988, 0.48], ["Al", 0.2007, 0.0557, 0.8026], ["N", 0.9701, 0.0538, 0.4097], ["N", 0.7168, 0.5893, 0.8396], ["N", 0.1417, 0.1718, 0.8347], ["Al", 0.5853, 0.4698, 0.486], ["N", 0.4592, 0.0174, 0.2458], ["Al", 0.4706, 0.3427, 0.5865], ["Al", 0.0438, 0.5152, 0.6172], ["N", 0.6358, 0.3239, 0.6032], ["Al", 0.3103, 0.2713, 0.874], ["Al", 0.0982, 0.2341, 0.2392], ["Al", 0.5027, 0.443, 0.7881], ["N", 0.63, 0.64, 0.5188], ["N", 0.7842, 0.6178, 0.6719], ["N", 0.7525, 0.4354, 0.4721], ["Al", 0.3718, 0.8624, 0.3672], ["Al", 0.4833, 0.6472, 0.4709], ["Al", 0.9709, 0.9868, 0.8484], ["N", 0.9534, 0.9667, 0.6963], ["N", 0.8643, 0.2976, 0.3355], ["N", 0.7998, 0.7201, 0.2567], ["Al", 0.6747, 0.2334, 0.455], ["Al", 0.6848, 0.1905, 0.5648], ["N", 0.5053, 0.5153, 0.4309], ["N", 0.5897, 0.0729, 0.5083], ["N", 0.4897, 0.5215, 0.6203], ["N", 0.0593, 0.6368, 0.3971], ["Al", 0.5773, 0.8204, 0.384], ["N", 0.7563, 0.5357, 0.3579], ["N", 0.1323, 0.8811, 0.2317], ["Al", 0.123, 0.7145, 0.2467], ["Al", 0.6046, 0.5698, 0.3683], ["Al", 0.0827, 0.2662, 0.7821], ["N", 0.179, 0.0398, 0.5093], ["Al", 0.0893, 0.5994, 0.3295], ["Al", 0.8685, 0.5938, 0.4184], ["N", 0.8785, 0.7615, 0.4371], ["N", 0.5949, 0.2171, 0.3895], ["N", 0.5652, 0.0341, 0.6104], ["N", 0.8766, 0.5294, 0.7798], ["Al", 0.0881, 0.7659, 0.5797], ["N", 0.998, 0.0437, 0.2238], ["Al", 0.6658, 0.7665, 0.2748], ["Al", 0.5322, 0.903, 0.2749], ["Al", 0.0167, 0.151, 0.6641], ["Al", 0.3305, 0.394, 0.3974], ["Al", 0.3672, 0.5994, 0.327], ["Al", 0.0181, 0.0395, 0.4774], ["Al", 0.4881, 0.2175, 0.7453], ["Al", 0.3538, 0.5655, 0.8237], ["N", 0.1721, 0.4814, 0.5841], ["N", 0.9415, 0.2655, 0.2284], ["N", 0.5434, 0.2907, 0.809], ["N", 0.6953, 0.3566, 0.2735], ["N", 0.8507, 0.3537, 0.8541], ["Al", 0.148, 0.8434, 0.8765], ["Al", 0.2413, 0.7457, 0.6903], ["N", 0.1629, 0.4659, 0.7942], ["Al", 0.3992, 0.1471, 0.3822], ["Al", 0.5782, 0.6107, 0.8689], ["N", 0.7396, 0.8506, 0.6152], ["Al", 0.8144, 0.2581, 0.7052], ["N", 0.1818, 0.5134, 0.303], ["Al", 0.8491, 0.0727, 0.2252], ["Al", 0.2515, 0.935, 0.4812], ["Al", 0.3452, 0.5742, 0.62], ["Al", 0.4673, 0.7342, 0.7335], ["N", 0.4012, 0.1866, 0.9005], ["N", 0.4586, 0.7013, 0.2691], ["Al", 0.4588, 0.9156, 0.5551], ["N", 0.877, 0.2963, 0.5519], ["N", 0.4113, 0.4471, 0.8524], ["Al", 0.2215, 0.8112, 0.7862], ["N", 0.6223, 0.8327, 0.4516], ["Al", 0.7586, 0.787, 0.4794], ["Al", 0.5296, 0.2003, 0.2698], ["Al", 0.797, 0.4836, 0.6261], ["N", 0.642, 0.894, 0.7511], ["Al", 0.3226, 0.3166, 0.2915], ["N", 0.1438, 0.3919, 0.4002], ["Al", 0.2807, 0.9771, 0.2767], ["Al", 0.8735, 0.865, 0.3801], ["Al", 0.8252, 0.0135, 0.7304], ["Al", 0.2591, 0.4759, 0.7281], ["N", 0.0987, 0.6886, 0.8391], ["Al", 0.3021, 0.2333, 0.6922], ["Al", 0.5852, 0.5225, 0.678], ["N", 0.4257, 0.4662, 0.335], ["N", 0.9392, 0.5771, 0.5754], ["Al", 0.9218, 0.5918, 0.7154], ["N", 0.033, 0.913, 0.3366], ["Al", 0.2715, 0.6498, 0.5392], ["N", 0.3159, 0.625, 0.6842], ["Al", 0.592, 0.694, 0.5788], ["Al", 0.1765, 0.071, 0.5841], ["N", 0.4379, 0.3234, 0.5192], ["Al", 0.8691, 0.8113, 0.6507], ["Al", 0.0668, 0.3412, 0.3347], ["Al", 0.9146, 0.7071, 0.8219], ["N", 0.2839, 0.2092, 0.4098], ["N", 0.2748, 0.0902, 0.7377], ["Al", 0.5473, 0.0016, 0.7539], ["N", 0.0091, 0.8988, 0.7936], ["Al", 0.8011, 0.5704, 0.2842], ["N", 0.9675, 0.5657, 0.2745], ["N", 0.1014, 0.2375, 0.4924], ["N", 0.6869, 0.7639, 0.3501], ["N", 0.4847, 0.3684, 0.7174], ["N", 0.5061, 0.7249, 0.8551], ["Al", 0.9723, 0.8886, 0.2607], ["N", 0.5934, 0.0546, 0.8244], ["N", 0.6963, 0.9376, 0.2502], ["N", 0.9098, 0.4419, 0.6729], ["N", 0.1311, 0.224, 0.312], ["Al", 0.0144, 0.5046, 0.8164], ["N", 0.2552, 0.8244, 0.5354], ["N", 0.9873, 0.8513, 0.8883], ["H", 0.1364, 0.9197, 0.1963], ["H", 0.1205, 0.5571, 0.1867], ["H", 0.2682, 0.7023, 0.1768], ["H", 0.4634, 0.0075, 0.2073], ["H", 0.3427, 0.1102, 0.9261], ["H", 0.8585, 0.3571, 0.893], ["H", 0.7915, 0.9997, 0.896], ["H", 0.9399, 0.8183, 0.9226]]}, "definitions": "The barrier for holes is the channel's valence edge less the insulator's, and that for electrons is the insulator's conduction edge less the channel's. By our own rule, the glass's valence edge passes over one filled level for every 20 anions, which in oxides usually puts it 0.2 to 0.7 eV under the highest, and with nitrogen can put it further. Its conduction edge passes over up to as many empty levels that are spread over fewer than ten atoms.", "run_times": ["r²SCAN and HSE06 on the channel in our DFT code, 2 runs (3 to 12 atoms): 8 to 30 s each on 16 vCPUs (AMD EPYC, Intel Xeon).", "melt, quench and vibrations of the glass with PET-MAD, 6 runs (142 atoms): 3,089 to 3,964 s each on 4 vCPUs (AMD EPYC).", "r²SCAN relaxation of the glass in our DFT code, 6 runs (142 atoms): 77 to 174 s each on 16 vCPUs (AMD EPYC, Intel Xeon).", "levels of the glass in our DFT code, once with HSE06 and twice with dielectric-dependent PBE0, 6 runs (142 atoms): 147 to 551 s each on 16 vCPUs (AMD EPYC, Intel Xeon).", "melt and quench of the film with PET-MAD, 16 runs (169 atoms): 2,270 to 3,282 s each on 4 vCPUs (AMD EPYC).", "relaxation of the sheet on the film with PET-MAD and D3, 16 runs (205 atoms): 475 to 1,348 s each on 4 vCPUs (AMD EPYC).", "r²SCAN+rVV10 relaxation of the stack in our DFT code, 16 runs (205 atoms): 54 to 188 s each on 16 vCPUs (AMD EPYC, Intel Xeon)."]}